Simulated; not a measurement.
{"formula": "Cs4Ta2S11", "space_group": "Pca2_1", "property": "spin–orbit splittings at the band edges", "method": {"name": "r²SCAN with spin–orbit coupling", "program": "dft", "known_error": "In our tests on 11 semiconductors with no atom heavier than tellurium, r²SCAN's split-off energies were typically 5% under the measured ones (in Carrier and Wei, arXiv:cond-mat/0403409), while its gaps are usually too narrow, and its spin splittings have had only one test against measurement (Sakano et al., arXiv:1205.3005)."}, "notes": ["The bands, and so the gap, were made self-consistent with spin–orbit coupling, with no atom moved.", "Coordinates of k are in the reciprocal axes of the conventional cell.", "The remaining notes are on the crystal's structure and ground state.", "The gap in r²SCAN+rVV10 is typically 20 to 30% too narrow, by our tests."], "values": {"r²SCAN_gap_without_the_coupling_eV": 2.01, "r²SCAN_gap_with_the_coupling_eV": 1.98, "valence_top_at": "zone-boundary point k = (0, 0.5, 0)", "conduction_bottom_at": "near k = (0.17, 0.5, 0)", "valence_spin_splitting_meV": 0, "valence_spin_splitting_coefficient_α_eV_Å": "under 0.05", "conduction_spin_splitting_meV": 2, "conduction_spin_splitting_coefficient_α_eV_Å": "under 0.05"}, "structure": {"cell": {"a": 13.848, "b": 8.001, "c": 18.224}, "sites": [["Cs", "4a", 0.0435, 0.1934, 0], ["Cs", "4a", 0.0717, 0.1791, 0.3016], ["Cs", "4a", 0.2065, 0.8137, 0.1508], ["Cs", "4a", 0.2339, 0.6604, 0.9004], ["Ta", "4a", 0.0787, 0.2656, 0.745], ["Ta", "4a", 0.1273, 0.2254, 0.5586], ["S", "4a", 0.03, 0.4645, 0.6461], ["S", "4a", 0.0337, 0.7391, 0.0055], ["S", "4a", 0.0419, 0.0491, 0.6509], ["S", "4a", 0.0591, 0.7419, 0.3091], ["S", "4a", 0.0705, 0.4154, 0.4593], ["S", "4a", 0.112, 0.5642, 0.7313], ["S", "4a", 0.1734, 0.0371, 0.8008], ["S", "4a", 0.1916, 0.0185, 0.4913], ["S", "4a", 0.193, 0.2692, 0.8488], ["S", "4a", 0.2386, 0.4208, 0.0737], ["S", "4a", 0.2498, 0.2487, 0.6585]], "relaxed_in": "r²SCAN+rVV10", "starting_structure": "a measured one from the Crystallography Open Database"}, "ground_state": {"method": "r²SCAN+rVV10", "program": "dft", "energy_above_hull_meV_per_atom": 2, "magnetic_order": "none"}, "notes_on_the_results": {"notes": ["Without the coupling, neither edge is a threefold level that lies clear of the other bands, so no split-off energy is given.", "Spins at the valence edge: the band's two branches lie within 1 meV of each other. Near the zone-boundary point k = (0, 0.5, 0) they have no splitting that is linear in k, or one with a coefficient under 0.05 eV Å. The fit gives about 0.013, which is too small to be resolved here.", "Spins at the conduction edge: the band's two branches lie 2.3 meV apart. The edge lies 0.076 Å⁻¹ from the zone-boundary point k = (0, 0.5, 0), where time reversal makes them meet, and 1.8 meV lower than the band there. Near that point they have no splitting that is linear in k, or one with a coefficient under 0.05 eV Å. The fit gives about 0.018, which is too small to be resolved here."]}, "run_times": {"this_property": ["r²SCAN single point, 2 runs (68 atoms): 15 s (6 k-points) and 41 s (24 k-points) on 16 vCPUs (AMD EPYC).", "r²SCAN single point with band energies, 3 runs (68 atoms, 6 k-points): from 72 s (bands at 29 k-points) to 2.4 min (bands at 68 k-points) on 16 vCPUs (AMD EPYC), summing to 5.8 min.", "r²SCAN+SOC single point with band energies (68 atoms, 6 k-points, with a search for the band edges over many further k-points): 16 min on 16 vCPUs (AMD EPYC).", "Together these used 6.0 vCPU-hours."]}}